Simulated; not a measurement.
{"formula": "C4H6CuO6", "space_group": "P2_1/c", "property": "lattice thermal conductivity", "of": {"temperature_K": 600}, "method": {"name": "the phonons' Boltzmann equation with three-phonon, four-phonon and isotope scattering but none by spins, and wave-like tunnelling between branches, on forces from r²SCAN+rVV10", "program": "The DFT code, phono3py 4.13 and FourPhonon 1.3, with our own scripts for the force constants", "known_error": "In our tests near 300 K, some in PBEsol, crystals that were too anharmonic for this method or had imaginary modes came out at 0.3 to 4 times the measured value."}, "notes": ["The forces are those of the ferromagnetic state that was calculated, at 0 K. Heat that the spins carry is left out, and so is their scattering of phonons. That scattering would lower the lattice's part, above all where the spins are disordered. In our test at 300 K, MnF₂, MnO and MnTe, and NiO and Fe₂O₃ with a U, came out at 0.7 to 1.4 times their measured conductivities, but Cr₂O₃ at 3.4 times.", "An element's sites are numbered in the order in which the structure lists them.", "Wavevectors q are in the reciprocal axes of the conventional cell.", "The remaining notes are on the crystal's structure and ground state.", "r²SCAN binds monovalent Cu in oxides too weakly against divalent Cu and the metal, by about 0.1 eV for each Cu atom in our test against measurement. So it makes Cu₂O unstable against CuO and Cu, though the real one is stable.", "Without a U, the gap in r²SCAN+rVV10 of a compound with moments on an open d shell can be several times too narrow.", "r²SCAN+rVV10 can choose the wrong magnetic order, or give one to a crystal that really has none."], "caution": "Some of these results are doubtful; see the notes after them.", "structure": {"cell": {"a": 5.1, "b": 6.603, "c": 9.568, "beta": 112.81}, "sites": [["Cu", "2a", 0, 0, 0], ["H", "4e", 0.199, -0.0087, 0.4196], ["H", "4e", 0.3284, 0.195, 0.3418], ["H", "4e", 0.459, 0.1964, 0.0821], ["C", "4e", 0.1172, 0.7059, 0.2085], ["C", "4e", 0.184, 0.1543, 0.3971], ["O", "4e", 0.2265, 0.6181, 0.3338], ["O", "4e", 0.2483, 0.66, 0.6651], ["O", "4e", 0.2512, 0.2366, 0.0357]], "relaxed_in": "r²SCAN+rVV10", "starting_structure": "a measured one from the Crystallography Open Database"}, "values": {"conductivity_W_per_m_K": null}, "ground_state": {"method": "r²SCAN+rVV10", "program": "dft", "energy_above_hull_meV_per_atom": 152, "magnetic_order": "ferromagnetic", "kind_of_order_is_decided_in_this_method": false}, "notes_on_the_results": {"notes": ["The conductivity isn't settled, since the calculation gives its phonons a mean width of 37.2% of their frequencies, counting none as over 100%, which is too wide for the method, whose limit is 8%. That width may be the method's error, since the crystal has stiff bonds, with phonons up to 3081 cm⁻¹, and where such bonds swing, as in a molecular ion, this method can overstate four-phonon scattering. Without four-phonon scattering, whose calculated rates are unsure once they are so high, the mean width would be 3.8%. The fitted force constants give no imaginary phonon.", "Much of the heat would pass by tunnelling between modes, which this method overestimates in a crystal of weakly bound layers, chains or molecules. The solution itself came to 2.25 W/(m K), as a mean over directions. That and the figures below may be far off, and count as no values. In our tests, crystals that were too anharmonic mostly came out at 0.4 to 0.9 times their measured conductivities, but CuI at 4 times. The force constants were fitted to the forces in 70 randomly displaced supercells, with Born charges found by perturbation theory with PBEsol+U, on the crystal as relaxed in that, with a U of 7 eV on Cu.", "By direction, the solution came to 2.38 W/(m K) along a, 2.41 along b and 2.13 along c, and its principal values are 1.91, 2.41 and 2.43. The lowest lies 18° from the normal to a and b. The lowest isn't settled, since much of it is tunnelling between modes, which this method overestimates across weakly bound layers or chains.", "The heat capacity is 3.13 MJ/(m³ K). In displacements as large as classical thermal motion's, the cubic forces are 19% of the harmonic ones. The strongest bonds set that figure, which says little of a loosely held atom. Over all the modes, most of which carry little heat, the phonons' widths are on average 37.2% of their frequencies, and would be 3.8% without four-phonon scattering. Four-phonon collisions make 45% of the scattering of those that carry the heat.", "Half of the heat is carried by phonons below 38 cm⁻¹, and nine tenths below 463, in a spectrum that reaches 3081 and whose widest gap runs from 1663 to 2776. Half is carried by free paths of over 3.1 nm, in modes that hold 0.37% of the heat capacity. Half is carried by phonons that are faster than 2.7 km/s, and half by those that live longer than 1.2 ps. These medians follow whichever modes still carry the heat, so more scattering can raise them.", "By frequency, in steps of 100 cm⁻¹ from zero, the shares of the heat are 84, 3, 1, 1, 6 and 2%, with 3% above 600. By branch, counted from the lowest at each wavevector, the first 6 carry 17, 33, 28, 4, 1 and 1%, and the other 96 together 16%.", "These are the 8 modes with the largest shares of the heat on this mesh of 175 wavevectors, each with its number of equivalent wavevectors, its frequency, speed and lifetime, and their joint share: branch 3 at q = (0, 0, 1/5), ×2, 37 cm⁻¹, 5.4 km/s, 4.7 ps, 10.0%; branch 2 at q = (0, 1/5, 1/5), ×4, 37 cm⁻¹, 4.0 km/s, 2.6 ps, 7.4%; branch 2 at q = (1/7, 1/5, −1/5), ×4, 38 cm⁻¹, 4.4 km/s, 1.9 ps, 6.4%; branch 1 at q = (0, 0, 1/5), ×2, 21 cm⁻¹, 2.8 km/s, 6.6 ps, 3.6%; branch 3 at q = (1/7, 0, −1/5), ×2, 37 cm⁻¹, 4.2 km/s, 1.8 ps, 3.0%; branch 2 at q = (1/7, 0, 0), ×2, 23 cm⁻¹, 2.2 km/s, 6.0 ps, 3.0%; branch 2 at q = (0, 1/5, 0), ×2, 29 cm⁻¹, 2.7 km/s, 3.3 ps, 2.7%; branch 2 at q = (1/7, 0, −1/5), ×2, 27 cm⁻¹, 2.7 km/s, 3.4 ps, 2.4%. The modes nearest Γ also stand for the longer waves that the mesh misses, so their shares, and those of the lowest frequencies, depend on the mesh. The four-phonon rates are sampled at random, so the lifetime and share of a mode that is scattered mostly that way can be far off.", "It would be 26% higher without four-phonon scattering, the same with one isotope of each element, and the same by relaxation times. Tunnelling between modes gives 87% of it, or 1.9 W/(m K), which is left out of the shares of the heat above. Our own correction for the longest sound waves, which phono3py's mesh samples poorly, gives 2% of the conductivity. In grains of 100 nm, whose walls scatter every phonon, it is 2.23 W/(m K), or 99% as much. That includes 1.9 W/(m K) of tunnelling, which was calculated again with the walls' scattering added to the modes' widths. Of the heat in those grains, tunnelling aside, half is carried below 40 cm⁻¹ and nine tenths below 474, and the lowest three branches carry 76%. Tunnelling isn't calculated again for the mean values without four-phonon scattering and with one isotope of each element, but is held at 1.9 W/(m K).", "By the fitted force constants, the lowest optical mode at Γ is 78 cm⁻¹, moving the atoms mostly along a, with 60% of its kinetic energy on Cu and 33% on O (16% on O3 and 12% on O1); and the lowest mode of the waves that double the cell, at q = (0, 1/2, 1/2), is 36 cm⁻¹, with 42% of its kinetic energy on Cu, 42% on O (17% on O2 and 16% on O3) and 14% on C. Under 40 cm⁻¹ the fit can be off by tens of cm⁻¹, and can hide a weak instability. A mode can be low because its atoms are heavy, so these shares needn't show which atom is held most loosely.", "At 600 K its phonons are strongly damped. Heat then also shifts their frequencies, which is left out, and can change the value by a third or more. The widths and the four-phonon share may be too high, and the conductivity too low, since the crystal has stiff bonds, with phonons up to 3081 cm⁻¹, and where such bonds swing, as in a molecular ion, this method can overstate four-phonon scattering. Hydrogen's zero-point motion is large, and its effect on the force constants is left out. In our test, r²SCAN gave LiH 1.5 times its measured conductivity, and NaH 3 times a pressed pellet's.", "A separate calculation of its harmonic spectrum, by frozen waves, found no imaginary mode at its own wavevectors.", "The remaining notes are on the crystal's structure and ground state.", "Its volume ends 10% smaller and its cell's b ends 10% shorter than in the measured structure from which it began. The calculation leaves out thermal and zero-point expansion.", "The magnetic order is undecided, since the lowest states are too close to rank with confidence.", "The gap depends on the order: in r²SCAN+rVV10 and on the same k-points, another state, with opposed spins and no net moment, has a gap that is 0.06 eV wider."]}, "run_times": {"this_property": ["Drawing of randomly displaced supercells: 5 s on 4 vCPUs (AMD EPYC).", "r²SCAN+rVV10 single point, 74 runs (spin-polarised): from 15 s (102 atoms, 2×2×2 k-mesh) to 75 s (170 atoms, 12 k-points) on 16 vCPUs (AMD EPYC), summing to 40 min.", "PBEsol+U single point, 2 runs (34 atoms, 36 k-points, spin-polarised): 16 to 18 s each on 4 vCPUs (AMD EPYC).", "PBEsol+U search for the lowest filling of the orbitals (34 atoms, 12 k-points, spin-polarised, light settings): 51 s on 4 vCPUs (AMD EPYC).", "PBEsol+U relaxation, 3 runs (34 atoms, spin-polarised): from 11 s (36 k-points, 2 steps) to 36 s (36 k-points, 18 steps) on 16 vCPUs (AMD EPYC), summing to 67 s.", "PBEsol+U single point with band energies, 3 runs (34 atoms, 112 k-points, spin-polarised): from 12 s (bands at 8 k-points) to 24 s (bands at 77 k-points) on 16 vCPUs (AMD EPYC), summing to 55 s.", "PBEsol+U DFPT permittivity and Born charges with their ground state (34 atoms, 40 k-points, further k-points of its own for the field's response, spin-polarised): 48 s on 16 vCPUs (AMD EPYC).", "phono3py and FourPhonon, phonon Boltzmann transport with three-phonon scattering and randomly sampled four-phonon processes, after a fit of force constants to given forces (34 atoms, 175 three-phonon q-points): 12 min on 16 vCPUs (AMD EPYC).", "Together these used 15 vCPU-hours."]}}